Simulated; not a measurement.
{"fragment": "Ir(cyclo[CCHCHCHCH])(cod)", "formula": "IrC13H16", "abbreviations": {"cod": "1,5-cyclooctadiene, C8H12"}, "face": "Ir(111)", "about": "Part of a network of reactions for the thermal atomic layer deposition of Ir on itself. The slab was cut from the crystal at rev-vdW-DF2's lattice (a = 3.859 Å), and is 11.1 Å thick, with its lowest 67% of atoms held. In rev-vdW-DF2's tests of this slab with Cl, CO and an adatom, a finer k-mesh than the energies' moved an energy of adsorption by up to 0.02 eV (1.0%), a wider cell (where the site was the same) by 0.05 eV (2.3%), and more held layers by 0.06 eV (2.9%), where the percentages are of those energies' mean size.", "method": "Plane-wave PAW DFT. rev-vdW-DF2 made the structures and vibrations, from starts that learned potentials proposed, and r²SCAN+rVV10, optB88-vdW and RPBE are single points on those structures. optB88-vdW is close kin to rev-vdW-DF2, so their agreement shows little, and RPBE has no dispersion, so it binds large fragments too weakly. A star marks what is adsorbed. Each fragment is alone in its cell on a clean face, where a film that grows is crowded and rough. Energies are electronic, with no zero-point energy unless they say so. The slab is Ir150, with its lowest 100 atoms held, in a cell of 1.61 nm² by 30 Å, with a dipole correction. Its k-mesh is 2×2 shifted for structures and 3×3 shifted for energies, which are extrapolated from a Gaussian smearing of 0.2 eV. Each energy had a search for lower electronic states. rev-vdW-DF2's also tested for a magnet, and the other methods have spin only where it found one. Free molecules and solids were relaxed in rev-vdW-DF2 too, in cells and meshes of their own, and each method has one cutoff for them and the slab. Atoms count as bonded within 1.22 times the sum of their covalent radii plus 0.1 Å, and hollows of different stacking aren't told apart. Wavenumbers are with the slab held still, so by the reduced mass the stretch of a bond to one of its atoms is too low, by up to about half where that atom is much the lighter.", "search": "The learned potential PET-MAD relaxed 112 starts, which were made by docking it at random sites. It then tried 96 changes to the lowest. Another learned potential relaxed 144 more starts. DFT relaxed 4 of the proposed structures.", "known_errors": ["Against 9 binding energies of H, O and small molecules on Ru, Rh and Ir, derived from measurements, the mean absolute error was 0.33 eV (29% of the mean size) in rev-vdW-DF2, 0.49 (43%) in r²SCAN+rVV10, 0.33 (29%) in optB88-vdW and 0.29 (25%) in RPBE. In rev-vdW-DF2, all of them were too strong. RPBE's error is mostly that of NH₃ and two alkanes, which it binds too weakly or not at all. In rev-vdW-DF2, 7 differences between them of over 0.2 eV (0.61 on average) were 25% off, and 100% had the right sign. So rev-vdW-DF2 missed our pass mark (0.2 eV and 25%, with differences under 50% off and 85% right in sign). Trends between faces are barely tested. No measured case had a halogen, a precursor or a large ligand, or was on Mo or a compound.", "In all 26 whole reactions that were checked against tabulated enthalpies (of metal halides, carbonyls and RuO₄), all four methods put the way from the gaseous precursor to the film too far uphill, by a mean 1.6 to 1.9 eV a molecule (47% to 57% of the mean size). Their spread doesn't show this error, and how it's shared among the steps is unknown.", "A random 75 early fragments were searched again, about three times as hard and from another seed. In rev-vdW-DF2 that found a state over 0.1 eV lower (3% of a mean formation energy) in 6 of them, by at most 0.8 eV. The larger ones among them had had about 50 to 65 starts on PET-MAD, where later ones have 112."], "first_starts_that_became_something_else_on_PET-MAD": {"IrH(cyclo[CCH2CH2CHCHCH2CH2CH])(cyclo[CCHCHCHCH])*": 3, "Ir(cyclo[CCH2CH2CHCHCH2CH2CH])(cyclo[CCHCHCHCH])* + H*": 3, "Ir(cyclo[CCCHCHCH])(cod)* + H*": 2, "Ir(cyclo[CCHCCHCH])(cod)* + H*": 1, "others": 1}, "formation_energy_eV": {"reaction": "Ir(solid) + 13 CH4(g) → Ir(cyclo[CCHCHCHCH])(cod)* + 18 H2(g)", "rev-vdW-DF2": 10.8, "r²SCAN+rVV10": 11.97, "optB88-vdW": 10.86, "RPBE": 15.22, "range": "4.42 eV, 36% of their mean size (1.17 eV without RPBE)", "signs": "agree"}, "in_rev-vdW-DF2": {"bonded": "Ir to 3 Ir; C to 1 Ir (×5)", "bonds_to_the_slab_Å": {"Ir1–Ir(s)": [2.55, 2.62, 2.89], "C22–Ir(s)": [2.12], "C23–Ir(s)": [2.13], "C25–Ir(s)": [2.25], "C27–Ir(s)": [2.19], "C29–Ir(s)": [2.23]}, "own_bonds_Å": {"Ir1–C2": 2.22, "Ir1–C4": 2.18, "C2–C4": 1.42, "C4–C6": 1.51, "C6–C9": 1.54, "Ir1–C12": 2.24, "C9–C12": 1.52, "Ir1–C14": 2.23, "C12–C14": 1.41, "C14–C16": 1.51, "C2–C19": 1.52, "C16–C19": 1.54, "Ir1–C22": 2.06, "C22–C23": 1.51, "C23–C25": 1.49, "C25–C27": 1.44, "C22–C29": 1.45, "C27–C29": 1.48}, "bader_charge_e": 0.16, "bader_charges_e": {"Ir1": 0.39, "C2": -0.08, "C4": -0.08, "C6": 0.05, "C9": 0.05, "C12": -0.09, "C14": -0.08, "C16": 0.06, "C19": 0.05, "C22": -0.18, "C23": -0.08, "C25": -0.09, "C27": -0.09, "C29": -0.09}, "work_function_eV": {"clean": 5.75, "with_it": 4.39}, "d_band_centre_of_the_bonded_atoms_when_clean_eV": -2.13, "largest_move_of_a_slab_atom_Å": 0.23, "wavenumbers_cm-1": "44 57 69 81 101 121 143 169 181 236 240 268 286 296 317 347 364 384 428 459 462 493 543 586 636 672 681 748 770 776 793 816 818 822 825 851 858 864 877 904 943 947 963 966 976 980 984 998 1035 1054 1075 1126 1144 1162 1174 1203 1207 1216 1228 1261 1278 1280 1285 1316 1321 1345 1351 1358 1409 1422 1437 1445 1460 1467 2895 2905 2941 2950 2957 2960 2983 2989 2992 3014 3019 3032 3054 3079 3091 3102", "poses_and_their_eV_above_it_on_the_structures_mesh": [["Ir to 3 Ir; C to 1 Ir (×5)", 0.0], ["Ir to 3 Ir; C to 1 Ir (×5)", 0.06], ["Ir to 4 Ir; C to 1 Ir (×6)", 0.26]], "structure_Å": "Ir1 0.00 0.00 2.13; C2 0.85 -0.97 3.93; H3 0.94 -2.03 3.71; C4 1.83 -0.14 3.32; H5 2.58 -0.64 2.70; C6 2.25 1.22 3.83; H7 2.95 1.08 4.68; H8 2.82 1.71 3.03; C9 1.06 2.11 4.23; H10 0.83 1.99 5.30; H11 1.35 3.16 4.09; C12 -0.18 1.84 3.40; H13 -0.46 2.64 2.71; C14 -1.21 0.94 3.75; H15 -2.20 1.17 3.33; C16 -1.21 0.08 4.99; H17 -2.00 -0.68 4.88; H18 -1.49 0.69 5.88; C19 0.14 -0.63 5.23; H20 0.80 -0.01 5.86; H21 -0.04 -1.56 5.79; C22 -1.33 -1.57 2.17; C23 -1.04 -3.05 2.11; H24 -0.23 -3.46 2.73; C25 -2.37 -3.72 2.20; H26 -2.48 -4.73 2.57; C27 -3.41 -2.73 2.26; H28 -4.39 -2.90 2.70; C29 -2.76 -1.40 2.25; H30 -3.27 -0.52 2.66; Ir(s) -1.95 -0.98 0.23; Ir(s) 0.89 -1.08 0.00; Ir(s) -0.58 1.44 0.02; Ir(s) -0.54 -3.40 0.06; Ir(s) -3.32 -3.42 0.18"}, "notes_on_the_results": {"doubts": ["It has a ring that lies on the slab, and holds its Ir by only one carbon, so it's well on the way to splitting."]}, "run_times": ["a search for a fragment's poses with the learned potential PET-MAD (180 atoms): 2,283 s on 16 vCPUs (AMD EPYC).", "relaxations with a learned potential, and not DFT (180 atoms): 50 s on one shared H100.", "rev-vdW-DF2 relaxation of a slab, 5 runs (150 to 180 atoms): 177 to 1,458 s each on 16 vCPUs (AMD EPYC).", "a run of the DFT code that needed more memory, 2 runs (150 to 180 atoms): 260 to 409 s each on 16 vCPUs (AMD EPYC).", "rev-vdW-DF2 single point on a slab, with a search for lower electronic states, 2 runs (150 to 180 atoms): 962 to 1,037 s each on 32 vCPUs (AMD EPYC, Intel Xeon).", "r²SCAN+rVV10 single point on a slab, with a search for lower electronic states, 2 runs (150 to 180 atoms): 475 to 1,084 s each on 16 vCPUs (AMD EPYC).", "optB88-vdW single point on a slab, with a search for lower electronic states, 2 runs (150 to 180 atoms): 189 to 377 s each on 16 vCPUs (AMD EPYC).", "RPBE single point on a slab, with a search for lower electronic states, 2 runs (150 to 180 atoms): 123 to 288 s each on 16 vCPUs (AMD EPYC).", "rev-vdW-DF2 single point on a slab, with a search for lower electronic states (150 atoms): 111 s on 16 vCPUs (AMD EPYC).", "rev-vdW-DF2 force constants of an adsorbate by finite differences in the DFT code, 5 runs (180 atoms): 2,482 to 3,184 s each on 16 vCPUs (AMD EPYC, Intel Xeon)."]}